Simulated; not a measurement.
{"property": "core-level binding energies and their shifts (XPS)", "surface": "hydroxylated wurtzite ZnO(0001), with 5.6 bridging OH per nm²", "species": "MoF6 (molybdenum hexafluoride), adsorbed whole. Its Mo is bonded to 1 O of the surface; 1 of its F is bonded to 1 Zn of the surface. It accepts 3 hydrogen bonds. Within the slab 5 Zn–O and 1 O–H bonds opened and 1 O–H bond formed.", "structure_from": "r²SCAN+rVV10 in our DFT code relaxed it, after a search with a learned potential. It's the lowest structure found in which the adsorbate stays whole, and its reactions, which may lead lower, weren't searched for. In that functional it lies at -3.20 eV from the clean slab and the free adsorbate.", "series": ["Core levels after adsorption of compounds of Mo on hydroxylated wurtzite ZnO(0001), with 5.6 bridging OH per nm², changing the ligands", "Core levels after adsorption of the compounds MF6 on hydroxylated wurtzite ZnO(0001), with 5.6 bridging OH per nm², changing the central atom M", "Core levels after adsorption of MoF6 on hydroxylated (0001) faces of semiconductors, changing the compound", "Core levels after adsorption of MoF6 on hydroxylated crystalline oxides, changing the oxide"], "slab": "The slab was cut from the bulk crystal, with 4 bilayers, of which the lowest 2 are held. It has one OH for every two top Zn, at places that were sought with the learned potential PET-MAD and ranked in r²SCAN+rVV10. Its back has H on half of the O, which fills its bands. Here its cell has 12 H, 54 O, 48 Zn, Mo and 6 F in all, on 1.08 nm², which makes 0.92 of the added species per nm². The slab is undoped, so the field of the crystal's spontaneous polarisation isn't screened by carriers.", "definition": "A binding energy is the energy that takes one electron out of that atom's core shell, with the other electrons relaxed and the nuclei held, as in the main line of an X-ray photoelectron spectrum (XPS). It counts from the clean face's vacuum level, with the substrate's own lines held where they are on the clean face, as spectra are aligned in practice. A measured spectrum counts from the sample's Fermi level, and so lies several eV lower, so it's the distances between the lines here, the substrate's included, that compare with one. A shift is this line less the other, so that a positive one is a higher binding energy. Its initial-state part is the change in the depth of the shell's Kohn–Sham level without a hole, and its final-state part is the rest, which is negative where the hole is better screened. Satellites, multiplets and vibrations are left out.", "method": "Plane-wave PAW DFT in VASP 6.6.1, in r²SCAN, HSE06 and PBEsol, all on that one structure, with a cutoff of 450 eV, real-space projectors, Gaussian smearing of 0.05 eV, the Γ point, and the Coulomb kernel cut off across the vacuum. The PAW files are H, O, Zn, Mo_sv and F. Each energy is the difference of two self-consistent total energies, with and without the hole (ΔSCF). The hole is spherical and has no spin, and the rest of the core is frozen. The runs have no spin. The electron leaves the slab. Our own classical correction turns the thin slab, with a hole in every cell, into a thick solid with one hole. It treats the hole as a charge in a layered dielectric (after Komsa and Pasquarello, Phys. Rev. Lett. 110, 095505, 2013), whose permittivity is the slab's own answer to a field in r²SCAN. With a hole the bands' fillings are held, with few or no empty bands, so VASP's warnings of too few bands and of their order are expected. The energy is minimised until a step gains under 3 meV, or for at most 16 steps (twice, if those still gain over 30), in PBEsol from the ground state's orbitals, and then in each other functional from the last one's. That aims at the state which grows out of the ground state, though where the hole pulls an empty level down, electrons can drift into it. Charges are Bader's, from critic2, and count the hole's own. They're only a rough guide to a shift, since a hole makes its atom's basin swell, and the border between two atoms of one element moves easily. So a species' gain of Bader electrons overstates what the hole draws from the slab, most of all where its atom is bonded to the surface. A bond here is a distance within about 0.4 Å of the sum of two covalent radii.", "scale": "", "known_errors": "Our lab check was on OH, water and small molecules on oxides, half of them on TiO₂. r²SCAN missed 14 measured shifts between two lines of one element in one sample by 0.30 eV on average, or 11% of their mean size (HSE06 by 0.31 eV and PBEsol by 0.29 eV), and by 1.1 at most, and had the right sign in 14 of the 14 of 0.2 eV or more. It missed 4 distances between lines of unlike elements by 0.34 eV on average, or 0.16% (HSE06 by 0.26 eV and PBEsol by 0.53 eV), and by 0.5 at most. That met our own marks. It had no case like this one, with such a species on this sort of substrate, so these values' errors may be larger. A transition metal's own line in a compound is less sure: r²SCAN missed 6 measured shifts of Ti, Cr, Fe and Co between gases by 0.45 eV on average, or 18% (HSE06 by 0.30 eV). The scale of Mo and Zn is set in a metallic crystal, and carries over to other materials less well. On such scales r²SCAN's binding energies of gases were off from measurements by -0.1 to +0.1 eV for Sn, -1.2 to -0.3 eV for Ti, -1.1 to -0.3 eV for Cr, +0.3 to +0.4 eV for Fe and +0.2 to +0.9 eV for Co (at most 0.3%), and no other element was tested. A distance between such a line and another element's has that error too, and shifts between like compounds should be surer. On the molecules by which we chose the PAW files, r²SCAN's shifts differed on average from those of all-electron PySCF, whose whole core relaxes, by 0.17 eV for Mo (3%; 4 molecules; 0.04 eV in the final-state part alone), 0.03 eV for F (3%; 8 molecules; 0.01 eV in the final-state part alone), 0.14 eV for Zn (6%; 3 molecules; 0.29 eV in the final-state part alone) and 0.03 eV for O (2%; 8 molecules; 0.05 eV in the final-state part alone). In tests on a few insulators and semiconductors, a line moved by 0.03 eV on average and 0.16 at most with the holes twice as far apart, at the same coverage (21 holes, in PBEsol); by 0.03 eV on average and 0.10 at most with a thicker slab (9 holes, in PBEsol); by 0.01 eV on average and 0.08 at most with a finer k-mesh (15 holes, in PBEsol); by 0.03 eV on average and 0.13 at most with a cutoff of 600 eV and exact projectors (9 holes, in r²SCAN). Between our thin slabs of one compound, the distance of the substrate's own lines from each other varies by up to about 0.4 eV (0.7 in SrTiO₃). No shift of a surface species from a free molecule was checked against measurements, and such a one also has the error of the face's vacuum level. The lines are for this coverage, and include the field of the species in the other cells. In three PBEsol tests outside metals, a quarter of the coverage moved a line by 0.14 to 0.37 eV, or 14 to 27% of the species' change to the vacuum level. A line also depends on its structure: bonds 0.02 Å shorter moved one molecule's Hf 4f by 0.22 eV.", "doubts_on_the_structure": ["It counts as whole, but has 1 Mo–F bond stretched by over 18%, and so has gone part of the way to a reaction."], "not_calculated": "The lines of 2 further sorts of atom in or beside the species.", "substrate": {"about": "Its own lines are of a hole on one atom near the clean slab's middle, which is only 5 Å under its outermost atoms, moved by their initial-state shifts to the mean of that element's atoms there.", "doubt": "This polar slab has a field of its own, which tilted the inner levels by about 0.14 eV a bilayer in a PBEsol test of one ending. That lowers the top's lines against the substrate's own by roughly 0.2 eV, which isn't taken out, and can be most of a shift.", "binding_energy_eV": {"Zn 2p3/2": {"r²SCAN": 1024.07, "HSE06": 1024.06, "PBEsol": 1024.09}, "O 1s": {"r²SCAN": 533.28, "HSE06": 533.11, "PBEsol": 533.52}}, "standard_deviation_of_those_atoms'_levels_in_r²SCAN_eV": {"Zn": 0.13, "O": 0.07}, "electronic_permittivity_in_the_slab's_middle_in_r²SCAN": 4.5, "change_of_the_vacuum_level_from_the_clean_face's_in_r²SCAN_eV": 2.56}, "lines": [{"line": "Mo 3d5/2", "atom": "Mo1", "which_is": "Mo in MoF6, bonded to 6 F, and to O of the surface", "atoms_like_it_with_itself": 1, "bond_lengths_ang": {"F": [1.86, 1.89, 1.9, 1.93, 2.11, 2.18], "surface O": [1.71]}, "height_over_the_clean_face's_outermost_heavy_atom_ang": 1.7, "doubt": "Its energy was slow to settle, probably as electrons drifted into a level that the hole pulls down. So every functional's value may include some or all of that transfer, and a measured line may be split, or lie higher. The functionals differ by over 1 eV, which is far more than usual.", "binding_energy_eV": {"r²SCAN": 236.85, "HSE06": 237.95, "PBEsol": 236.33}, "shifts": [{"from": "free MoF6's Mo bonded to 6 F", "eV": {"r²SCAN": -6.82, "HSE06": -6.87, "PBEsol": -6.58}, "initial-state_part_in_r²SCAN_eV": -4.53, "final-state_part_in_r²SCAN_eV": -2.29}], "in_r²SCAN": {"bader_charge_without_and_with_the_hole_e": [3.03, 2.71], "species'_gain_of_bader_electrons_with_the_hole": 0.69, "correction_for_the_hole's_images_already_included_eV": 3.09}}, {"line": "F 1s", "atom": "F2", "which_is": "F in MoF6, bonded to Mo, and to Zn of the surface", "atoms_like_it_with_itself": 1, "bond_lengths_ang": {"Mo": [2.11], "surface Zn": [2.15]}, "height_over_the_clean_face's_outermost_heavy_atom_ang": 0.3, "binding_energy_eV": {"r²SCAN": 687.22, "HSE06": 687.12, "PBEsol": 687.2}, "shifts": [{"from": "free MoF6's F bonded to Mo", "eV": {"r²SCAN": -5.92, "HSE06": -6.08, "PBEsol": -5.89}, "initial-state_part_in_r²SCAN_eV": -4.61, "final-state_part_in_r²SCAN_eV": -1.31}], "in_r²SCAN": {"bader_charge_without_and_with_the_hole_e": [-0.73, -0.04], "species'_gain_of_bader_electrons_with_the_hole": 0.17, "correction_for_the_hole's_images_already_included_eV": 3.12}}, {"line": "F 1s", "atom": "F3", "which_is": "F in MoF6, bonded to Mo", "atoms_like_it_with_itself": 5, "bond_lengths_ang": {"Mo": [1.93]}, "hydrogen_bonds": ["accepted from O, 1.69 Å from the H"], "height_over_the_clean_face's_outermost_heavy_atom_ang": 2.4, "binding_energy_eV": {"r²SCAN": 687.69, "HSE06": 687.69, "PBEsol": 687.7}, "shifts": [{"from": "free MoF6's F bonded to Mo", "eV": {"r²SCAN": -5.45, "HSE06": -5.52, "PBEsol": -5.39}, "initial-state_part_in_r²SCAN_eV": -4.37, "final-state_part_in_r²SCAN_eV": -1.08}], "in_r²SCAN": {"bader_charge_without_and_with_the_hole_e": [-0.64, 0.02], "species'_gain_of_bader_electrons_with_the_hole": 0.26, "range_of_the_like_atoms'_initial-state_shifts_from_this_one_eV": [-0.11, 0.13], "correction_for_the_hole's_images_already_included_eV": 3.36}}, {"line": "Zn 2p3/2", "atom": "Zn4", "which_is": "surface Zn bonded to 3 O, and to F of the species", "atoms_like_it_with_itself": 1, "bond_lengths_ang": {"O": [1.94, 1.95, 1.97], "species F": [2.15]}, "height_over_the_clean_face's_outermost_heavy_atom_ang": -1.4, "binding_energy_eV": {"r²SCAN": 1024.01, "HSE06": 1024.04, "PBEsol": 1023.95}, "shifts": [{"from": "the substrate's own line", "eV": {"r²SCAN": -0.06, "HSE06": -0.02, "PBEsol": -0.14}, "initial-state_part_in_r²SCAN_eV": -0.41, "final-state_part_in_r²SCAN_eV": 0.35}], "in_r²SCAN": {"bader_charge_without_and_with_the_hole_e": [1.35, 1.97], "correction_for_the_hole's_images_already_included_eV": 2.91}}, {"line": "O 1s", "atom": "O5", "which_is": "surface O bonded to Mo of the species", "atoms_like_it_with_itself": 1, "bond_lengths_ang": {"species Mo": [1.71]}, "height_over_the_clean_face's_outermost_heavy_atom_ang": 0.6, "doubt": "Its energy was slow to settle, probably as electrons drifted into a level that the hole pulls down. So every functional's value may include some or all of that transfer, and a measured line may be split, or lie higher. ", "binding_energy_eV": {"r²SCAN": 534.4, "HSE06": 534.55, "PBEsol": 534.41}, "shifts": [{"from": "the substrate's own line", "eV": {"r²SCAN": 1.13, "HSE06": 1.44, "PBEsol": 0.88}, "initial-state_part_in_r²SCAN_eV": 1.04, "final-state_part_in_r²SCAN_eV": 0.09}], "in_r²SCAN": {"bader_charge_without_and_with_the_hole_e": [-0.86, -0.58], "correction_for_the_hole's_images_already_included_eV": 3.23}}, {"line": "O 1s", "atom": "O6", "which_is": "surface O bonded to 2 H and Zn", "atoms_like_it_with_itself": 1, "bond_lengths_ang": {"H": [0.98, 0.99], "Zn": [2.01]}, "hydrogen_bonds": ["donated to F, 1.69 Å from the H", "donated to O, 1.71 Å from the H"], "height_over_the_clean_face's_outermost_heavy_atom_ang": 0.5, "binding_energy_eV": {"r²SCAN": 536.07, "HSE06": 536.03, "PBEsol": 535.97}, "shifts": [{"from": "the substrate's own line", "eV": {"r²SCAN": 2.79, "HSE06": 2.91, "PBEsol": 2.45}, "initial-state_part_in_r²SCAN_eV": 0.91, "final-state_part_in_r²SCAN_eV": 1.88}], "in_r²SCAN": {"bader_charge_without_and_with_the_hole_e": [-1.36, null], "correction_for_the_hole's_images_already_included_eV": 3.09}}, {"line": "Zn 2p3/2", "atom": "Zn7", "which_is": "surface Zn bonded to 3 O", "atoms_like_it_with_itself": 1, "bond_lengths_ang": {"O": [1.9, 1.94, 1.94]}, "height_over_the_clean_face's_outermost_heavy_atom_ang": -1.5, "binding_energy_eV": {"r²SCAN": 1025.13, "HSE06": 1025.24, "PBEsol": 1025.03}, "shifts": [{"from": "the substrate's own line", "eV": {"r²SCAN": 1.06, "HSE06": 1.18, "PBEsol": 0.95}, "initial-state_part_in_r²SCAN_eV": 0.98, "final-state_part_in_r²SCAN_eV": 0.08}], "in_r²SCAN": {"bader_charge_without_and_with_the_hole_e": [1.26, 1.81], "correction_for_the_hole's_images_already_included_eV": 2.84}}], "agreement_of_the_functionals": {"shifts_whose_sign_they_agree_on": 6, "shifts_whose_sign_they_disagree_on": 0, "other_shifts_within_0.1_eV_of_zero_in_one_or_more": 1, "their_mean_span": "0.28 eV, or 9% of the shifts' mean size"}, "clean_face's_top_atoms'_binding_energies_in_r²SCAN_eV": ["O bonded to H and 3 Zn, 0.0 Å deep: 534.63", "Zn bonded to 5 O, 1.1 Å deep: 1024.53", "Zn bonded to 4 O, 1.4 Å deep: 1024.38", "O bonded to 4 Zn, 1.7 Å deep: 533.29", "O bonded to 4 Zn, 2.1 Å deep: 533.06"], "structure": {"about": "In Å, with z along the outward normal. The atoms with lines are numbered, and the rest of the species and the slab's nearest atoms follow.", "cell_ang": [[11.174, 0.0, 0.0], [-5.587, 9.677, 0.0], [0.0, 0.0, 25.0]], "atoms": ["Mo1 0.00 0.00 0.00", "F2 -0.90 -1.24 -1.45", "F3 -0.03 -1.81 0.65", "Zn4 -0.07 -0.21 -3.15", "O5 1.31 -0.11 -1.10", "O6 0.74 -3.53 -1.21", "Zn7 2.84 -1.75 -3.24", "F 0.96 0.03 1.59", "F 0.17 1.84 0.41", "F -0.86 1.19 -1.61", "F -1.84 0.12 0.49", "H 0.40 -3.03 -0.44", "H 0.97 -4.47 -0.99", "O 1.00 -1.78 -3.69", "O 3.75 -3.46 -3.41", "O -1.91 -0.31 -3.76", "O 3.80 -0.08 -3.40", "O 0.98 1.31 -3.78", "Zn -0.03 -3.33 -3.05", "H 1.60 2.78 -0.80", "H -3.60 -0.11 -0.80", "Zn -2.75 1.26 -2.94", "Zn 0.10 2.88 -2.95", "Zn -2.91 -1.80 -2.78", "O 1.50 -6.00 -1.54", "O -1.81 2.96 -3.50", "Zn 2.73 1.58 -2.94", "O 2.88 -1.78 -6.13", "O 1.79 2.96 -1.73", "O 0.95 -4.86 -3.80", "Zn 3.80 -0.12 -5.49", "O -3.78 -0.11 -1.75", "Zn 3.79 -3.44 -5.49", "Zn -1.85 -0.22 -5.66", "Zn 0.94 -1.79 -5.67"]}, "run_times": ["the ground state of a slab in VASP, in PBEsol and then r²SCAN and then HSE06, with its answer to a field (121 atoms): 2,091 s on 16 vCPUs (Intel Xeon).", "a core hole of a slab in VASP, in PBEsol and then r²SCAN and then HSE06, 7 runs (121 atoms): 1,421 to 1,921 s each on 16 vCPUs (AMD EPYC, Intel Xeon)."]}